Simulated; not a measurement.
{"formula": "SmPd2Al3", "space_group": "P6/mmm", "property": "sound speeds, the Debye temperature, and rough estimates of the thermal conductivity", "method": {"name": "Christoffel's equation for sound, starting from the crystal as relaxed in optB86b-vdW", "program": "VASP 6.6.1", "run_in": "optB86b-vdW", "by_quantity": ["Debye temperature, longitudinal speed of sound, transverse speed of sound: optB86b-vdW, from the elastic constants"], "in_general": "The elastic constants, from strained cells in the ground state's own method, give the speeds and the Debye temperature. Cahill's model gives the conductivity of a glass, and Slack's formula a rough one for the crystal, with no scattering calculated and the anharmonicity guessed from Poisson's ratio. In our test on 51 measured crystals, with r²SCAN's elastic constants, Slack's was typically off by a factor of 2.6, either way. The ground state's own program gives the stresses. Our own scripts fit the elastic constants to them, and apply the published formulas.", "caveats": ["Our PAW files hold the 4f electrons of Sm in the core, as those of a trivalent ion, so its 4f moments and levels are left out unless a method treats that shell by name."]}, "structure": {"cell": {"a": 5.404, "c": 4.219}, "sites": [["Sm", "1a", 0, 0, 0], ["Pd", "2c", "1/3", "2/3", 0], ["Al", "3g", 0.5, 0, 0.5]], "relaxed_in": "optB86b-vdW", "starting_structure": "a measured one from the Crystallography Open Database"}, "values": {"longitudinal_sound_speed_of_a_polycrystal_in_km/s": 5.39, "shear_sound_speed_of_a_polycrystal_in_km/s": 3.01, "Debye_mean_of_the_sound_speeds_in_km/s": 3.34, "highest_sound_speed_in_any_direction_in_km/s": 5.86, "lowest_sound_speed_in_any_direction_in_km/s": 2.88, "acoustic_impedance_of_a_polycrystal_in_MRayl": 37.3, "Debye_temperature_from_the_elastic_constants_in_K": 381, "least_lattice_thermal_conductivity_at_300_K_by_Cahill's_model_in_W/(m_K)": 0.84, "lattice_thermal_conductivity_at_300_K_by_Slack's_formula_in_W/(m_K)": null}, "notes_on_the_results": {"notes": ["Sound, from the elastic constants by VASP's optB86b-vdW: in a polycrystal 5.39 km/s lengthwise and 3.01 in shear, from a bulk modulus of 118 GPa, a shear modulus of 62.4 GPa and a density of 6.91 g/cm³. Its acoustic impedance is 37.3 MRayl.", "The three waves' speeds in km/s are 5.22, 3.03 and 2.88 along a; 5.86, 3.03 and 3.03 along c. Over all directions they range from 2.88 to 5.86.", "Debye temperature: 381 K, from a mean speed of 3.34 km/s, which is over the single crystal's directions and weights the slowest waves most.", "Cahill's model gives 0.84 W/(m K) at 300 K for the conductivity that its lattice would have as a glass, which is roughly the least that it could have.", "In optB86b-vdW it is a metal, whose electrons carry and scatter heat, so Slack's estimate is left out."]}, "run_times": {"this_calculation": ["The learned potential PET-OMat, finite-difference Hessian to precondition DFT's relaxation, 4 runs (6 atoms): 1 to 10 s each on 4 vCPUs (AMD EPYC), summing to 22 s.", "VASP, optB86b-vdW relaxation in a fixed cell for the elastic constants, 4 runs (6 atoms, 2,704 k-points): from 1.7 min (1 step) to 12 min (2 steps) on 16 vCPUs, summing to 26 min.", "Together these used 6.8 vCPU-hours."]}}